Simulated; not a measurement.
{"formula": "CoIr", "space_group": "Pmmn", "property": "plasma frequency and Fermi velocity", "method": {"name": "r²SCAN", "program": "The DFT code and BoltzTraP2 26.3.1", "known_error": "In our tests on 28 metals, its plasma frequencies missed the measured ones by 13% in the median and were mostly too high, most of all in the magnets Fe and FeSn, at 1.7 and 2.6 times the measured."}, "notes": ["BoltzTraP2 interpolated the bands from 6251 irreducible k-points. The sums over the Fermi surface are at 300 K, without spin–orbit coupling. The plasma frequency is Drude's, unscreened. All electrons are taken to have one mean free path λ, which isn't calculated. Correlations that make electrons heavier are left out.", "These are the figures of the magnetic order that is given, and can change much with that order.", "The remaining notes are on the crystal's structure and ground state.", "r²SCAN puts the magnetic metals Cr, Fe and Co too low in energy beside many of their compounds, so one that has been made can seem unstable, most of all where that element is among its competing phases.", "r²SCAN can give a metal moments that are too large, or that the real one lacks, and can choose the wrong order."], "caution": "The crystal's structure or ground state is in some doubt; see the notes after the results.", "values": {"plasma_frequency_eV": 4.9, "rms_fermi_velocity_1e5_m_per_s": 3.31, "resistivity_times_mean_free_path_1e-16_ohm_m2": 7.61, "lowest_plasma_frequency_eV": 3.94, "highest_plasma_frequency_eV": 5.96, "resistivity_times_mean_free_path_along_best_axis_1e-16_ohm_m2": 5.48, "resistivity_times_mean_free_path_along_worst_axis_1e-16_ohm_m2": 11.7}, "structure": {"origin_choice": 2, "cell": {"a": 2.669, "b": 3.639, "c": 5.231}, "sites": [["Co", "2a", 0.25, 0.25, 0.1161], ["Ir", "2a", 0.25, 0.25, 0.6367]], "relaxed_in": "r²SCAN", "starting_structure": "a calculated one from the Alexandria database"}, "ground_state": {"method": "r²SCAN", "program": "dft", "energy_above_hull_meV_per_atom": 59, "magnetic_order": "antiferromagnetic"}, "notes_on_the_results": {"notes": ["The plasma frequency is 5.96 eV along a, 4.60 along b and 3.94 along c, with a root mean square of 4.90. On their own k-mesh, these sums have 1.07 states per eV and atom at the Fermi level.", "The resistivity times λ is 5.48 × 10⁻¹⁶ Ω m² along a, 7.94 along b and 11.7 along c, with a harmonic mean of 7.61.", "The remaining notes are on the crystal's structure and ground state.", "Another structure of this formula, one from the Materials Project in space group P-6m2, lies 48 meV per atom below the crystal."]}, "run_times": {"this_property": ["r²SCAN single point with band energies, 23 runs (8 atoms, 864 k-points, spin-polarised): from 14 s (bands at 140 k-points) to 42 s (bands at 436 k-points) on 16 vCPUs, summing to 11 min.", "BoltzTraP2, band interpolation and Boltzmann transport, 4 runs (8 atoms, 26 bands): from 13 s (358 irreducible k-points) to 57 s (2,275 irreducible k-points) on 4 vCPUs (AMD EPYC), summing to 1.8 min.", "BoltzTraP2, band interpolation and Boltzmann transport (8 atoms, 26 bands, 6,251 irreducible k-points): 2.4 min on 32 vCPUs (AMD EPYC).", "Together these used 4.3 vCPU-hours."]}}